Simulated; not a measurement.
{"formula": "Na2MnPuSe4", "space_group": "P2/m", "property": "relaxed structure and formation energy", "method": {"name": "r²SCAN", "program": "dft", "known_error": "On compounds of Pa to Cm in our tests, with or without rVV10, it missed over 50 measured formation enthalpies by 0.07 to 0.08 eV per atom and 147 volumes by 2.2% on average."}, "notes": ["A learned potential took the relaxation's first steps, and DFT finished it. No distortion of lower symmetry was looked for, except any that an order of spins or orbitals brings, so the crystal may be unstable against one.", "The values with spin–orbit coupling rest on a further run, with no atom moved and the spins started along c. All the others leave it out. With Pa to Cm we haven't tested the coupling's effect on the formation energy against measurement, and it can differ much between functionals and between programs.", "The hull is built from a list of measured and predicted phases of these elements, in the same method. Most of those were relaxed by a learned potential and then loosely by DFT, which in a few left the potential's cell as it was.", "In our tests the cohesive energies of 22 transition metals missed by 0.4 eV per atom on average, and a compound carries its elements' errors in proportion.", "In our tests the cohesive energies of Th to Cm missed by up to 1 eV per atom.", "The density takes Pu's mass number as 244.", "A label such as Na1 counts that element's sites, in the structure's order.", "Our list of phases has no other structure of this formula, so none was compared.", "A partly filled 5f shell has several states in r²SCAN, and a calculation can end in one that is up to 0.1 eV per atom above the lowest, with another gap and another ranking of the magnetic orders.", "The moments on plutonium are the spins alone, without the orbital moment, which opposes the spin and is usually as large or larger. The real moments on plutonium, and their order, may be quite different, or they may vanish. With five 5f electrons plutonium's real moment is about 1 μB at most, and with six it is zero, so a larger spin here doesn't mean a larger real moment.", "Plutonium has no stable isotope, so this crystal is radioactive.", "Without a U, r²SCAN can turn an insulating sulfide or selenide with moments into a metal, as r²SCAN did GaV₄S₈ in our tests, though most such metals had no gap in HSE06 either.", "r²SCAN can give a metal moments that are too large, or that the real one lacks, and can choose the wrong order."], "caution": "Some of these results are doubtful; see the notes after them.", "structure": {"cell": {"a": 6.901, "b": 4.091, "c": 7.285, "beta": 108.78}, "sites": [["Na", "1a", 0, 0, 0], ["Na", "1e", 0.5, 0.5, 0], ["Mn", "1f", 0, 0.5, 0.5], ["Pu", "1g", 0.5, 0, 0.5], ["Se", "2m", 0.2315, 0, 0.7181], ["Se", "2n", 0.2499, 0.5, 0.2704]], "relaxed_in": "r²SCAN", "before_relaxation": {"source": "a calculated one from the Alexandria database", "space_group": "P2/m", "cell": {"a": 6.904, "b": 4.039, "c": 7.403, "beta": 109.07}, "sites": [["Na", "1a", 0, 0, 0], ["Na", "1e", 0.5, 0.5, 0], ["Mn", "1f", 0, 0.5, 0.5], ["Pu", "1g", 0.5, 0, 0.5], ["Se", "2m", 0.2194, 0, 0.7108], ["Se", "2n", 0.2509, 0.5, 0.2702]]}}, "values": {"formation_energy_eV_per_atom": -1.389, "energy_above_hull_meV_per_atom": 18, "cohesive_energy_eV_per_atom": 3.73, "band_gap_eV": 0.0, "states_at_fermi_level_per_eV_per_atom": 0.22, "unenhanced_sommerfeld_coefficient_mJ_per_K2_per_mol_of_atoms": 0.53, "density_g_per_cm3": 5.64, "volume_Å3_per_atom": 24.34, "magnetic_order": "ferromagnetic", "kind_of_order_is_decided_in_this_method": false, "net_moment_μB_per_formula_unit": 9.0, "formation_energy_with_spin_orbit_eV_per_atom": -1.398, "band_gap_with_spin_orbit_eV": 0.0, "states_at_fermi_level_with_spin_orbit_per_eV_per_atom": 0.25, "dimensions_of_bonding": 3, "is_polar": false, "nearest_neighbours_Å": {"Mn–Se": 2.76, "Pu–Se": 2.8, "Na–Se": 2.98}, "neighbours": {"Na1": "6 Se at 2.98 Å [NaSe₆ octahedron, angles 82 to 98°]", "Na2": "6 Se (2 at 3.01 and 4 at 3.06 Å) [NaSe₆ octahedron, angles 84 to 96°]", "Mn": "6 Se at 2.76 Å [MnSe₆ octahedron, angles 84 to 96°]", "Pu": "6 Se (2 at 2.80 and 4 at 2.85 Å) [PuSe₆ octahedron, angles 87 to 93°]", "Se1": "2 Mn at 2.76 Å, 1 Pu at 2.80 Å and 3 Na (1 at 2.98 and 2 at 3.06 Å)", "Se2": "1 Mn at 2.76 Å, 2 Pu at 2.85 Å and 3 Na (2 at 2.98 and 1 at 3.01 Å)"}, "lowest_mixture_of_other_formulas": [{"formula": "Na2PuSe3", "space_group": "C2/m", "share_of_atoms": 0.75, "formation_energy_eV_per_atom": -1.563, "structure_is_from": "Alexandria"}, {"formula": "MnSe", "space_group": "F-43m", "share_of_atoms": 0.25, "formation_energy_eV_per_atom": -0.94, "structure_is_from": "the Materials Project"}], "energy_above_that_mixture_meV_per_atom": 18}, "notes_on_the_results": {"notes": ["The states at the Fermi level are averaged over about 0.1 eV. Its bands overlap so little that this average may be what gives it most of them, so they and the Sommerfeld coefficient are only rough.", "Through its 6 Se, Na1 shares edges with 6 Na, 4 Mn and 2 Pu, and corners with 6 Pu. Through its 6 Se, Na2 shares edges with 6 Na, 2 Mn and 4 Pu, and corners with 6 Mn. Through its 6 Se, Mn shares edges with 6 Na, 2 Mn and 4 Pu, and corners with 6 Na. Through its 6 Se, Pu shares edges with 6 Na, 4 Mn and 2 Pu, and corners with 6 Na.", "The formation energy is relative to bcc Na, antiferromagnetic δ-Mn (lower in r²SCAN than its usual form), distorted δ-Pu (not its usual form, antiferromagnetic in r²SCAN, unlike the real metal) and trigonal Se.", "The MnSe in the mixture lies 40 meV per atom below its usual form, which is in space group Fm-3m (COD 1541251).", "The magnetic order is undecided, since the lowest states are too close to rank with confidence.", "Any gap is under 0.05 eV, as the valence and conduction bands touch or nearly do. r²SCAN puts the filled 5f levels of plutonium too high and the empty ones too low, which can close a gap, and then makes its magnetic order unreliable.", "With spin–orbit coupling it has no gap, as the valence and conduction bands, of both spins together, overlap by at least 0.15 eV. Without it there is none, as they touch."]}, "run_times": {"relaxation_and_ground_state": ["The learned potential PET-OMat, first guess at the structure, which DFT may not use (8 atoms): 7 s on 4 vCPUs (AMD EPYC).", "r²SCAN single point (8 atoms, 54 k-points, spin-polarised): 80 s on 4 vCPUs (Intel Xeon).", "r²SCAN single point, 20 runs (spin-polarised): from 30 s (16 atoms, 120 k-points, light settings) to 9.4 min (32 atoms, 84 k-points, light settings) on 16 vCPUs, summing to 35 min.", "r²SCAN relaxation, 2 runs (spin-polarised): 3.2 min (16 atoms, 96 k-points, 4 steps) and 3.3 min (8 atoms, 200 k-points, 7 steps) on 16 vCPUs (Intel Xeon).", "r²SCAN single point with band energies, 4 runs (8 atoms, 432 k-points, spin-polarised): from 86 s (bands at 25 k-points) to 3.0 min (bands at 298 k-points) on 16 vCPUs (Intel Xeon), summing to 8.2 min.", "r²SCAN single point with density of states (8 atoms, 96 k-points, 768-point k-mesh for the density of states, spin-polarised): 63 s on 16 vCPUs (Intel Xeon).", "r²SCAN+SOC single point with density of states (8 atoms, 96 k-points, 768-point k-mesh for the density of states): 3.8 min on 16 vCPUs (Intel Xeon).", "r²SCAN+SOC single point with band energies (8 atoms, 96 k-points, bands at 17 k-points): 3.2 min on 16 vCPUs (Intel Xeon).", "Together these used 15 vCPU-hours."]}}